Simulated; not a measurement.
{"what": "One Ne atom of 25 eV hits bare Mo(110), along the normal, as an ion from a plasma would", "aimed_at": "a point 0.1 Å from the highest Mo atom", "series": "Other records change one of the energy, the projectile, the angle, the aim and the surface.", "method": "Born–Oppenheimer dynamics on r²SCAN forces from plane-wave PAW DFT in VASP, at a cutoff of 400 eV, with the PAW files Mo_sv_GW and Ne_GW, the Γ point, Gaussian smearing of 0.2 eV and no dipole correction. Our script moved the atoms by velocity Verlet, with a varying time step. The slab was relaxed in r²SCAN, to forces of 0.03 eV/Å, and starts at rest, with no thermal or zero-point motion. The Ne arrives as a neutral atom with 25 eV far from the surface, and stands for an ion that has been neutralised on its way in. The atoms at the slab's back are on weak springs, with friction and a mass of at least 16 daltons, so that they take up the shock as a deep solid would. Atoms over 5.4 Å to the side of the first contact have a weaker friction, which takes up what would have spread sideways, unless the projectile has touched them or they're off their sites. Spin-polarised states are tried as atoms come loose, but only for H and for those with two or more unpaired electrons when free, and not always for fast ones, which can be taken out from 1 Å beyond a bond's length. If a trial's state is lower, and the atom or group that gains the moment is loose, that gets the difference back as motion, having been pulled back by too high a state. Otherwise the difference is lost. Whatever comes clear of the slab is taken out of the cell, and its energy is corrected for the rest of its way by calculating it and the slab apart. The run ends 60 fs after the last atom had 1 eV or was on its way out, or at a limit of time or steps. It goes on for up to 510 fs after the hardest collision while a halogen, or a projectile heavier than He, is driven in and most of the energy is potential, since it may then rebound. If a bond has changed, an atom other than H is over 2 Å from its place, or the slab has gained or lost an atom, it's then relaxed with its back held, which is a sudden quench.", "surface": "The slab was cut from the bulk crystal, with 5 atomic layers. The lowest 2 are held at the bulk's places. For this impact it was repeated sideways, to 2.17 times the area. The cell is Mo₁₃₀, over 182 Å², and 8.8 Å thick. Here only 26 atoms count as its back, and the rest are free.", "known_errors": "This is one trajectory, and no yield or mean. The first collision changes smoothly with the aim and the energy, but what leaves and what damage stays can change wholly with a shift of a few tenths of an Å, as a real surface's vibrations would bring. The surface is undamaged, where one under a plasma is soon disordered. The electrons stay in their ground state, so an ion's neutralisation energy and any heating of the electrons are left out. The usual cells' sizes and frictions were tested with the learned potential NEP89 and a ZBL repulsion, on 780 impacts of Ar at 25 to 75 eV on 13 surfaces, against cells of about 800 to 1,500 atoms, which for the amorphous ones were wider but no deeper. The projectile's fate was the same in 97%, and the energy that it kept differed by a mean 0.4% of the impact's. Where either cell lost an atom off its top, both lost as many in about 70%. The counts of broken bonds differed by 28% of their mean. In r²SCAN this method passed our check against measured scattering and trapping of noble gases on Pt and W, which doesn't test damage or sputtering. For Xe of 4 to 14 eV on Pt(111), the 89 of 96 trajectories that left at the measured angles lost a mean 47% of their energy, against 53% measured at 800 K (Rettner, Barker and Bethune, Phys. Rev. Lett. 67, 2183 (1991), read off a later replot). Their mean error was 11% of the loss, and 34% of its larger changes, of which 94% had the right sign. That met the mark that we had set beforehand. Of He atoms of 8, 15 and 25 eV on W(100), in a narrower cell of 64 atoms with the c(2×2) reconstruction, 0 of 32, 4 of 32, 9 of 32 weren't reflected, which a thin slab and a short run overstate, against 1%, 6%, 20% measured (van Gorkum and Kornelsen, Radiat. Eff. 52, 25 (1980)). That met the mark that we had set beforehand.", "depths": "Depths count down from the host's top, which is the highest atom of its own elements in the slab at rest, outside any loose molecule, and are negative above that. Bonds are judged by distance.", "first_atoms_near_the_line_of_flight_in_r²SCAN": [{"atom": "Mo", "depth_Å": 0.0, "off_the_line_by_Å": 0.1, "bonded_to": "10 Mo", "its_shortest_bond_Å": 2.64, "Bader_charge_e": -0.06}, {"atom": "Mo", "depth_Å": 2.12, "off_the_line_by_Å": 1.47, "bonded_to": "14 Mo", "its_shortest_bond_Å": 2.64, "Bader_charge_e": 0.06}, {"atom": "Mo", "depth_Å": 2.12, "off_the_line_by_Å": 1.67, "bonded_to": "14 Mo", "its_shortest_bond_Å": 2.64, "Bader_charge_e": 0.06}, {"atom": "Mo", "depth_Å": 4.37, "off_the_line_by_Å": 0.1, "bonded_to": "14 Mo", "its_shortest_bond_Å": 2.72, "Bader_charge_e": 0.02}], "outcome_in_r²SCAN": "The Ne is reflected, and keeps 12.19 eV (48.8% of its energy). Nothing else leaves within 297 fs. No bond is left broken or new.", "the_trajectory_in_r²SCAN": {"fs": 297, "steps": 86, "the_projectile's_greatest_depth_Å": -1.24, "its_closest_approaches_Å": {"Mo": 1.3}, "what_came_clear": [{"what": "Ne", "through": "the top", "clear_after_fs": 41, "kinetic_energy_far_away_eV": 12.19, "degrees_from_the_normal": 10, "turned_by_degrees": 170, "cost_of_the_rest_of_its_way_when_taken_out_eV": 0.03}], "greatest_kinetic_energy_of_one_of_the_slab's_atoms_eV": {"Mo": {"in_the_trajectory": 12.03, "from_a_head-on_collision_of_two_free_atoms": 14.36}}, "where_the_energy_is_at_the_end_eV": {"the_motion_of_all_that_left": 12.19, "the_motion_of_all_that_stayed": 4.13, "potential_energy": 6.02, "taken_up_by_friction": 2.97, "lost_by_the_total's_error": -0.31}, "some_steps": {"columns": ["fs", "the projectile's depth, Å", "its kinetic energy, eV", "its nearest atom, Å", "the slab's kinetic energy, eV", "the potential energy, eV"], "rows": [[0.8, -3.72, 25.01, "Mo 3.72", 0.0, -0.02], [5.0, -3.07, 24.97, "Mo 3.07", 0.0, 0.0], [9.3, -2.42, 24.75, "Mo 2.42", 0.0, 0.2], [13.5, -1.77, 22.13, "Mo 1.78", 0.01, 2.68], [18.4, -1.25, 1.38, "Mo 1.30", 2.72, 21.02], [22.1, -1.38, 6.95, "Mo 1.57", 10.64, 7.25], [28.7, -2.03, 11.84, "Mo 2.55", 11.4, 1.89], [34.7, -2.67, 12.18, "Mo 3.47", 8.98, 4.02], [40.8, -3.31, 12.22, "Mo 4.13", 6.61, 6.35], [81.3, null, null, null, 3.83, 9.18], [290.6, null, null, null, 4.36, 5.86]]}}, "the_hardest_collision": {"about": "The step with the greatest force on the projectile, before anything had left. Its potential energy counts from the slab at rest and the projectile far away, and is a single point in each method on r²SCAN's structures. ", "fs": 18.4, "depth_Å": -1.25, "nearest_atom": "Mo", "distance_Å": 1.3, "r²SCAN_force_eV_per_Å": 88.1, "the_projectile's_kinetic_energy_eV": 1.38, "potential_energy_eV": {"r²SCAN": 21.02, "r²SCAN+rVV10": 20.9, "PBEsol": 20.27, "RPBE": 21.46}, "the_methods'_spread": "1.19 eV, which is 5% of the impact's energy"}, "starting_structure": {"about": "36 atoms at and beneath the first contact, relaxed in r²SCAN. All places are in Cartesian Å, with x and y from the aim, and z from the host's top. The line of flight crosses x = y = 0 at z = 0.00.", "cell": [[8.532, -10.725, 0.0], [13.745, 4.022, 0.0], [0.0, 0.0, 22.8]], "atoms": ["Mo -0.09 -0.03 0.00", "Mo 2.28 -1.37 0.00", "Mo 0.38 2.65 0.00", "Mo -0.57 -2.71 0.00", "Mo -2.46 1.31 0.00", "Mo 2.75 1.31 0.00", "Mo -2.94 -1.37 0.00", "Mo 1.80 -4.06 0.00", "Mo -1.99 3.99 0.00", "Mo 5.12 -0.03 0.00", "Mo 3.22 3.99 0.00", "Mo -3.41 -4.06 0.00", "Mo -5.31 -0.03 0.00", "Mo 4.65 -2.72 0.00", "Mo 0.85 5.33 0.00", "Mo 1.33 0.64 -2.12", "Mo -1.52 -0.70 -2.12", "Mo 0.85 -2.04 -2.12", "Mo -1.04 1.98 -2.12", "Mo 3.70 -0.70 -2.12", "Mo 1.80 3.32 -2.12", "Mo -1.99 -3.39 -2.12", "Mo -3.89 0.64 -2.12", "Mo 4.17 1.98 -2.12", "Mo 3.22 -3.39 -2.12", "Mo -0.57 4.66 -2.12", "Mo 0.38 -4.73 -2.12", "Mo -3.41 3.32 -2.12", "Mo -4.36 -2.04 -2.12", "Mo -0.09 -0.03 -4.37", "Mo 2.28 -1.37 -4.37", "Mo 0.38 2.65 -4.37", "Mo -0.57 -2.71 -4.37", "Mo -2.46 1.31 -4.37", "Mo 2.75 1.31 -4.37", "Mo -2.94 -1.37 -4.37"]}, "run_times": ["r²SCAN relaxation in VASP, 2 runs (130 atoms): 4,029 to 4,378 s each on 32 vCPUs (AMD EPYC).", "single points of a free atom or molecule in VASP, in several spin states (r²SCAN) (1 atoms): 35 s on 16 vCPUs (AMD EPYC).", "a leg of a r²SCAN trajectory in VASP, 3 runs (131 atoms): 5,639 to 12,448 s each on 32 vCPUs (AMD EPYC).", "single points in VASP (r²SCAN, r²SCAN+rVV10, PBEsol, RPBE), 2 runs (130 to 131 atoms): 1,678 to 2,795 s each on 32 vCPUs (AMD EPYC, Intel Xeon).", "single points of a free atom or molecule in VASP, in several spin states (r²SCAN, r²SCAN+rVV10, PBEsol, RPBE) (1 atoms): 72 s on 16 vCPUs (AMD EPYC).", "r²SCAN single point in VASP, with Bader's charges by critic2 (130 atoms): 1,314 s on 32 vCPUs (AMD EPYC)."]}